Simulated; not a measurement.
{"formula": "C7H10CuN2O6", "space_group": "P-1", "property": "magnetic ground state among collinear orders", "method": {"name": "r²SCAN+rVV10", "program": "dft", "known_error": "On insulators without a U in our tests, it told rightly whether a magnet has a net moment or is an antiferromagnet in 124 of 135, missed measured ordered moments by 0.4 μB on average, and gave an order to 9 of 22 that really have none. Its competing phases and elements may have used any of our builds. Put on one zero, their energies agreed within 0.13 meV per atom in nine of ten, but about one magnetic run in fifty ended in another state."}, "notes": ["The moments are spins alone, and a site's is that within a sphere whose radius is about 0.4 of its atom's shortest bond.", "A label such as N1 counts that element's sites, in the structure's order.", "r²SCAN binds monovalent Cu in oxides too weakly against divalent Cu and the metal, by about 0.1 eV for each Cu atom in our test against measurement. So it makes Cu₂O unstable against CuO and Cu, though the real one is stable.", "Without a U, the gap in r²SCAN+rVV10 of a compound with moments on an open d shell can be several times too narrow."], "caution": "Some of these results are doubtful; see the notes after them.", "values": {"magnetic_order": "antiferromagnetic", "kind_of_order_is_decided_in_this_method": true, "net_moment_μB_per_formula_unit": 0.0, "site_moments_μB": {"N1": [0.04, -0.04], "N2": [0.04, -0.04], "Cu": [0.66, -0.66], "O1": [0.05, -0.05]}, "list_of_orders": [{"order": "the ground state's order (spins opposed in none of the Cu–Cu pairs at 3.56 Å, all at 5.52 Å, all at 7.06 Å and all at 7.24 Å)", "energy_meV_per_magnetic_atom": -1.1}, {"order": "spins opposed in none of the Cu–Cu pairs at 3.56 Å, none at 5.52 Å, none at 7.06 Å and all at 7.24 Å", "energy_meV_per_magnetic_atom": -1.1}, {"order": "spins opposed in none of the Cu–Cu pairs at 3.56 Å, none at 5.52 Å, all at 7.06 Å and all at 7.24 Å", "energy_meV_per_magnetic_atom": -1.0}, {"order": "spins opposed in none of the Cu–Cu pairs at 3.56 Å, all at 5.52 Å, none at 7.06 Å and all at 7.24 Å", "energy_meV_per_magnetic_atom": -1.0}, {"order": "spins opposed in all of the Cu–Cu pairs at 3.56 Å, all at 5.52 Å, all at 7.06 Å and 1/3 at 7.24 Å", "energy_meV_per_magnetic_atom": -0.2}, {"order": "parallel spins", "energy_meV_per_magnetic_atom": 0}]}, "structure": {"cell": {"a": 7.232, "b": 7.923, "c": 9.049, "alpha": 112.46, "beta": 102.53, "gamma": 98.72}, "sites": [["N", "2i", 0.1194, 0.2533, 0.2892], ["N", "2i", 0.2907, 0.0238, 0.4013], ["H", "2i", 0.0557, 0.2551, 0.1776], ["H", "2i", 0.1037, 0.3668, 0.3844], ["H", "2i", 0.2621, 0.8165, 0.7085], ["H", "2i", 0.3006, 0.9969, 0.5038], ["H", "2i", 0.328, 0.9175, 0.3151], ["H", "2i", 0.3443, 0.1729, 0.1889], ["H", "2i", 0.3684, 0.0329, 0.823], ["H", "2i", 0.4067, 0.4125, 0.3349], ["H", "2i", 0.3936, 0.3096, 0.5631], ["H", "2i", 0.4341, 0.7787, 0.5336], ["Cu", "2i", 0.0127, 0.0225, 0.3141], ["C", "2i", 0.147, 0.3508, 0.7627], ["C", "2i", 0.1593, 0.3663, 0.9299], ["C", "2i", 0.2284, 0.5349, 0.7724], ["C", "2i", 0.267, 0.5614, 0.0514], ["C", "2i", 0.3205, 0.6625, 0.9521], ["C", "2i", 0.3303, 0.2696, 0.3078], ["C", "2i", 0.4104, 0.2141, 0.4458], ["O", "2i", 0.0694, 0.1967, 0.6326], ["O", "2i", 0.0846, 0.2322, 0.9562], ["O", "2i", 0.2224, 0.5801, 0.6537], ["O", "2i", 0.2616, 0.9464, 0.7201], ["O", "2i", 0.303, 0.6311, 0.2049], ["O", "2i", 0.4206, 0.8267, 0.0083]], "relaxed_in": "r²SCAN+rVV10", "starting_structure": "a measured one from the Crystallography Open Database"}, "ground_state": {"method": "r²SCAN+rVV10", "program": "dft", "energy_above_hull_meV_per_atom": 219}, "notes_on_the_results": {"notes": ["By their coarse meshes of k-points, the list's energies can be several meV off.", "Its volume ends 6% smaller than in the measured structure from which it began. The calculation leaves out thermal and zero-point expansion.", "Spins are parallel out to 3.56 Å, and opposed in all of the Cu–Cu pairs at 5.52 Å and in all at 7.06 Å. The spins form (1 1 −1) layers 2.2 to 2.7 Å apart, two up and two down.", "This is the lowest state found from 17 collinear starts. The list's distances and energies, per Cu, are from rougher runs with fewer k-points, on the structure relaxed from parallel spins. With the full k-points, and relaxed only where that promised a gain, this state lies 1.1 meV per Cu below parallel spins. Relaxing this order promised next to no gain, so its structure is the one to which the parallel start relaxed. The list leaves out further states, from −0.2 up."]}}